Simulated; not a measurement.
{"formula": "BiIn3S6", "space_group": "P2_1/m", "property": "thermal expansion", "method": {"name": "the quasi-harmonic approximation to first order (Grüneisen's relation), by finite displacements in r²SCAN+rVV10", "program": "The DFT code for the forces and stresses, with our own scripts for the phonons and their sums", "known_error": "In our test of r²SCAN on 31 insulators without moments, mostly simple and all bonded in three dimensions, which left out unsettled results, the mean coefficient near 300 K was typically 9% from the measured one, and nine in ten were within 20%."}, "notes": ["Wavevectors q are in the reciprocal axes of the conventional cell.", "The vibrations are calculated without spin–orbit coupling, which can shift them with such heavy atoms.", "The remaining notes are on the crystal's structure and ground state.", "Without spin–orbit coupling, the gap in r²SCAN+rVV10 of a compound of Pb, Bi or Po can be far wider than the real one, as it is in PbTe and Bi₂Te₃.", "With spin–orbit coupling a gap in r²SCAN+rVV10 is usually too narrow, so it needn't be nearer the real one than the gap without."], "caution": "Some of these results are doubtful; see the notes after them.", "structure": {"cell": {"a": 10.711, "b": 3.869, "c": 12.47, "beta": 116.81}, "sites": [["Bi", "2e", 0.1004, 0.25, 0.4104], ["In", "2e", 0.2775, 0.25, 0.7884], ["In", "2e", 0.4703, 0.25, 0.3624], ["In", "2e", 0.8807, 0.25, 0.0341], ["S", "2e", 0.0267, 0.25, 0.763], ["S", "2e", 0.1518, 0.25, 0.1072], ["S", "2e", 0.4869, 0.25, 0.7484], ["S", "2e", 0.6606, 0.25, 0.5795], ["S", "2e", 0.664, 0.25, 0.0651], ["S", "2e", 0.8494, 0.25, 0.4053]], "relaxed_in": "r²SCAN+rVV10", "starting_structure": "a calculated one from the Alexandria database"}, "values": {"mean_linear_expansion_at_300_K_1e-6_per_K": null}, "ground_state": {"method": "r²SCAN+rVV10", "program": "dft", "energy_above_hull_meV_per_atom": 25, "magnetic_order": "none"}, "notes_on_the_results": {"notes": ["The expansion isn't settled, since its modes vary too much over the zone: a set of wavevectors and a finer one give mean linear coefficients of 12.2 and 11.4 × 10⁻⁶/K, and differ by up to 3.0 in one direction. Also, its modes vary so much over the zone that these wavevectors don't stand for them, to judge by the learned potentials PET-OMAD and PET-MAD, on structures that the potentials relaxed and DFT didn't. The numbers that follow may be far off, and aren't counted as results. The phonons are frozen waves at 3 special wavevectors, in supercells of up to 80 atoms, with the crystal pulled and pushed by up to 0.8%. As a check, a set that samples the zone more coarsely (2 special wavevectors, in supercells of up to 40 atoms) gives a mean coefficient of 12.2 × 10⁻⁶/K and a mean Grüneisen parameter of 0.68, both at 300 K. In one direction the two sets' coefficients differ by up to 3.0 × 10⁻⁶/K. Both sets were chosen from the lattice alone, since none of the learned potentials could guide the choice.", "At 300 K the mean linear coefficient is 11.4 × 10⁻⁶/K: 11.1 along a, 18.7 along b and 7.3 along c. The mean coefficient is 8.7 at 100 K, 10.8 at 200 K, 11.6 at 400 K, 11.7 at 500 K and 11.9 at 700 K. By 1000 K its length in one direction has changed by over 1.7%, beyond which this first-order theory isn't trusted. At face value, and if the crystal stays solid, it gives 11.9 at 1000 K, 11.9 at 1300 K and an average of 11.8 from 300 to 1000 K, which isn't counted as a result. The modes and the stiffness are kept as at 0 K, so above 300 K a real crystal's coefficient usually rises further than these do.", "At 300 K the coefficient is the mean Grüneisen parameter, 0.64, times the heat capacity, 1.66 J/(K cm³), over three times the bulk modulus, 30.9 GPa by Reuss's bound, all at the volume that zero-point motion gives at 0 K. The first two multiply to the thermal pressure coefficient, by which the pressure rises at fixed volume: 1.05 MPa/K. The full quasi-harmonic approximation, which lets the crystal soften as it swells, gives 12.8 × 10⁻⁶/K, and in insulators tends to overshoot. Here the full approximation takes each frequency as a straight line in the strain. In our test on seven cubic crystals, a fifth to a third of its rise over the first-order value came from that simplification.", "The lowest third of the modes, at 64 cm⁻¹ on average and with 57% of their kinetic energy on In, have a Grüneisen parameter of 0.98, and add 6.2 × 10⁻⁶/K to the mean coefficient. For the middle third (184 cm⁻¹, 73% on S) those are 0.53 and 3.2, and for the highest (288 cm⁻¹, 89% on S) 0.35 and 2.0. In the coarser set of wavevectors the parameters differ from these by up to 0.10, and the frequencies by up to 4%. Modes with a negative Grüneisen parameter cancel 4% of what the rest adds. In the coarser set that share is 5%.", "In so low a symmetry the expansion's principal directions needn't be the cell's axes. The three principal coefficients are 3.8, 11.6 and 18.7 × 10⁻⁶/K at 300 K. The lowest lies at 75° to a, 90° to b and 42° to c, and the highest at 90° to a, 0° to b and 90° to c. At that rate β changes by +0.34° for each 1000 K.", "Zero-point motion changes the static crystal's volume by +0.34%, and warming to 300 K by a further +0.79%, which makes 23.33 Å³ per atom. That takes the bulk modulus from the static crystal's 32.0 GPa to 28.4. The heat capacity at 300 K is 23.1 J/(K·mol of atoms) at constant volume, and 23.3 at constant pressure.", "The calculated modes' frequencies follow, in cm⁻¹ at the volume of 0 K, with each one's Grüneisen parameter under an even pressure in brackets. At q = (0, 0, 1/2), which stands for 25.0% of the zone: 9 (1.96), 19 (2.78), 23 (3.07), 29 (3.50), 35 (0.39), 35 (2.28), 36 (1.41), 40 (2.10), 44 (1.76), 51 (1.15), 52 (2.07), 56 (1.74), 65 (1.54), 66 (0.14), 68 (0.41), 71 (0.60), 72 (2.02), 76 (0.80), 95 (0.41), 100 (1.02), 106 (1.13), 106 (0.71), 114 (0.99), 119 (0.34), 126 (0.57), 134 (2.99), 157 (1.90), 172 (0.20), 175 (0.08), 190 (1.00), 203 (0.34), 208 (−0.14), 208 (−0.24), 209 (0.55), 209 (0.65), 222 (0.46), 224 (0.04), 227 (0.05), 238 (0.26), 242 (0.34), 250 (1.09), 256 (0.32), 258 (0.92), 263 (−0.25), 265 (0.61), 265 (0.60), 267 (−0.17), 267 (0.37), 279 (−0.02), 283 (0.27), 287 (0.28), 288 (0.28), 291 (0.07), 292 (0.22), 299 (0.10), 300 (0.33), 305 (0.22), 308 (0.38), 346 (0.67), 349 (0.61). At q = (0, 1/4, 1/2), which stands for 50.0% of the zone: 31 (2.72), 37 (0.30), 41 (1.57), 47 (1.74), 49 (1.38), 52 (−0.38), 54 (0.86), 59 (0.74), 60 (−0.22), 63 (1.27), 66 (0.73), 74 (0.99), 79 (1.35), 80 (0.80), 83 (0.19), 83 (0.55), 84 (1.76), 90 (−0.18), 99 (0.65), 102 (0.88), 104 (0.80), 110 (0.69), 112 (0.57), 120 (0.51), 139 (1.29), 156 (0.11), 172 (0.33), 182 (−0.02), 188 (0.70), 191 (0.48), 198 (0.25), 204 (0.21), 206 (0.90), 210 (0.67), 213 (0.64), 220 (0.66), 226 (0.50), 234 (−0.10), 238 (0.47), 242 (0.22), 250 (0.36), 252 (0.06), 260 (−0.01), 264 (0.30), 270 (0.57), 272 (0.15), 279 (0.27), 282 (0.37), 282 (0.53), 287 (0.24), 290 (0.27), 293 (0.48), 295 (0.37), 300 (0.60), 300 (0.47), 302 (0.22), 306 (0.04), 307 (0.25), 343 (0.70), 343 (0.67). At q = (0, 1/2, 1/2), which stands for 25.0% of the zone: 2 × 46 (1.32), 2 × 47 (3.28), 2 × 55 (0.84), 2 × 60 (−1.35), 2 × 62 (−0.17), 2 × 73 (0.08), 2 × 77 (0.29), 2 × 82 (0.31), 2 × 99 (0.39), 2 × 107 (0.31), 2 × 116 (0.70), 2 × 124 (0.98), 2 × 153 (0.76), 2 × 187 (0.36), 2 × 199 (0.85), 2 × 204 (−0.06), 2 × 216 (0.70), 2 × 220 (0.54), 2 × 225 (0.57), 2 × 243 (0.08), 2 × 260 (0.29), 2 × 264 (0.22), 2 × 268 (0.48), 2 × 277 (0.33), 2 × 278 (0.15), 2 × 287 (0.51), 2 × 307 (0.52), 2 × 309 (0.66), 2 × 313 (0.02), 2 × 338 (0.74).", "In DFT the crystal has no imaginary mode at the wavevectors that were calculated for these numbers, at the volume that it has at rest. It is stable throughout the zone in the learned potentials PET-OMAD and PET-MAD, on structures that the potentials relaxed and DFT didn't. But in the learned potential PET-OMat, which relaxes the structure in place of DFT, the crystal doesn't keep its structure. None of the distortions that DFT tried, which a separate search in learned potentials chose and which were frozen in with nothing relaxed, lowers its energy by as much as 0.3 meV per atom. If it has a very soft mode after all, so few wavevectors miss what that adds. Left out are defects, melting and other changes of phase, and any anharmonicity beyond the modes' shift with strain.", "In its harmonic spectrum, by frozen waves, a mode at Γ or on the zone's boundary is too soft, beside the calculation's noise, to be sure of its frequency or that it's real."]}, "run_times": {"this_property": ["The learned potential PET-OMAD, relaxation, and quasi-harmonic phonons in supercells (20-atom unit cell): 2.0 min on 16 vCPUs (AMD EPYC).", "The learned potential PET-MAD, relaxation, and quasi-harmonic phonons in supercells (20-atom unit cell): 2.5 min on 16 vCPUs (AMD EPYC).", "The learned potential PET-OMat, relaxation (20 atoms): 15 s on 16 vCPUs (AMD EPYC).", "The learned potential PET-MAD, search for soft phonons and shears in small supercells, with nothing relaxed (20-atom unit cell, 8 irreducible q-points): 84 s on 4 vCPUs (AMD EPYC).", "The learned potential PET-OMat, search for soft phonons and shears in small supercells, with nothing relaxed (20-atom unit cell, 8 irreducible q-points): 68 s on 4 vCPUs (AMD EPYC).", "r²SCAN+rVV10 single point, 2 runs (40 atoms, 12 k-points): 22 to 28 s each on 4 vCPUs (Intel Xeon).", "r²SCAN+rVV10 single point, 485 runs: from 5 s (20 atoms, 60 k-points) to 6.3 min (80 atoms, 18 k-points) on 16 vCPUs, summing to 11 h.", "Together these used 182 vCPU-hours."]}}